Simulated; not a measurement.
{"formula": "Cu2Mn3O8", "space_group": "C2/m", "property": "refractive index and optical absorption", "method": {"name": "r²SCAN+U by independent particles, moved to HSE06's gap, without excitons, local fields, phonons or spin–orbit coupling", "program": "dft", "known_error": "We have no test on magnets, and in our tests on 54 other crystals with direct gaps over 1.2 eV, it missed the refractive index measured below the gap by 3% on average."}, "notes": ["The onsets share the error of HSE06's gap. In our tests on 44 magnetic insulators of 3d metals, HSE06 missed the measured gap, mostly an edge of absorption, by 0.7 eV on average, and was usually too wide.", "The remaining notes are on the crystal's structure and ground state.", "r²SCAN binds monovalent Cu in oxides too weakly against divalent Cu and the metal, by about 0.1 eV for each Cu atom in our test against measurement. So it makes Cu₂O unstable against CuO and Cu, though the real one is stable.", "r²SCAN+U can choose the wrong magnetic order, or give one to a crystal that really has none."], "caution": "Some of these results are doubtful; see the notes after them.", "values": {"refractive_index_at_long_wavelengths": 2.45, "electronic_permittivity": 6.0, "refractive_index_at_589_nm": 2.58, "refractive_index_at_589_nm_by_polarisation": {"at 21° from c": 2.49, "at 31° from a": 2.55, "along b": 2.71}, "birefringence_at_long_wavelengths": 0.167, "birefringence_at_589_nm": 0.213, "abbe_number": 13, "onset_of_direct_absorption_at_1_per_μm_eV": 3.08, "onset_above_band_gap_eV": 0.21, "onset_of_direct_absorption_at_10_per_μm_eV": 3.72, "direct_absorption_at_589_nm_per_μm": 0, "efficiency_of_an_ideal_solar_cell_0.5_μm_thick_by_direct_absorption_percent": 3.5}, "structure": {"cell": {"a": 9.599, "b": 5.636, "c": 4.934, "beta": 100.83}, "sites": [["Cu", "4i", 0.2825, 0, 0.9331], ["Mn", "2a", 0, 0, 0], ["Mn", "4h", 0, 0.258, 0.5], ["O", "4i", 0.1006, 0, 0.362], ["O", "4i", 0.3973, 0, 0.6155], ["O", "8j", 0.1193, 0.2283, 0.8639]], "relaxed_in": "r²SCAN+U (U = 1.7 eV on Mn)", "starting_structure": "a measured one from the Crystallography Open Database"}, "ground_state": {"method": "r²SCAN+U", "program": "dft", "energy_above_hull_meV_per_atom": 12, "magnetic_order": "antiferromagnetic", "kind_of_order_is_decided_in_this_method": false}, "notes_on_the_results": {"notes": ["Every transition is moved up by 2.25 eV, which makes the least direct gap 3.02 eV, as in HSE06. The band gap in HSE06 is 2.87 eV, and without phonons nothing is absorbed between the two.", "The transition across r²SCAN+U's least direct gap is forbidden or nearly so: its Kane energy 2|p|²/m is under 0.01 eV. No transition at that point up to 3.0 eV higher has a mean Kane energy of 1 eV.", "Some polarisation reaches 1 per μm at 3.06 eV, and at 3.34 eV all of them do, a spread of 0.28 eV.", "Up to 10 eV, the mean ε₂, smoothed, has peaks of 8.2 at 5.0 eV and 7.9 at 6.7 eV.", "Sunlight (AM1.5G) offers 2.6 mA/cm² above the band gap of 2.87 eV, of which a film 500 nm thick on a mirror, with no reflection at its front, absorbs 1.5. With only the radiative loss of a perfect absorber with that gap, a film's efficiency would be 3.5%. That is as uncertain as the absorption near the edge.", "The shift exceeds the gap that it corrects, so the strength of the absorption near the edge is uncertain. Where that absorption is strong, the index is uncertain too, even at long wavelengths. In a magnet one shift for all transitions is crude, and those within an ion's own shell, which colour many such crystals, are missing.", "The remaining notes are on the crystal's structure and ground state.", "The magnetic order is undecided, since the states that were compared may fill their orbitals differently.", "The crystal has moments on Cu, which has no U, and in our tests on such compounds the gap in r²SCAN+U was typically a third of HSE06's."]}, "run_times": {"this_property": ["HSE06 single point with band energies (26 atoms, 30 k-points, bands at 4 k-points, spin-polarised): 6.6 min on 16 vCPUs (Intel Xeon).", "r²SCAN+U single point with independent-particle optics, 2 runs (26 atoms, 168 k-points, spin-polarised): 85 s (1 k-point for the optics, 62 empty bands) and 20 min (94 empty bands) on 16 vCPUs.", "Together these used 7.4 vCPU-hours."]}}